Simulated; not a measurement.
{"formula": "Y7Ir2S2", "space_group": "Imm2", "property": "Mössbauer parameters", "of": {"nucleus": "193Ir"}, "method": {"name": "r²SCAN", "program": "dft", "known_error": "These runs use's own PAW data, which differ from the ground state's."}, "notes": ["Spin–orbit coupling is left out, which can move the gradients at and beside Ir. In our tests it moved some heavy elements' by next to nothing, and Bi's in Bi₂Se₃ by over half."], "structure": {"cell": {"a": 3.892, "b": 14.951, "c": 9.107}, "sites": [["Y", "2a", 0, 0, 0], ["Y", "4d", 0, 0.1196, 0.3997], ["Y", "4d", 0, 0.3178, 0.6142], ["Y", "4d", 0, 0.3645, 0.2438], ["Ir", "4d", 0, 0.2416, 0.9161], ["S", "2a", 0, 0, 0.6479], ["S", "2b", 0, 0.5, 0.7442]], "relaxed_in": "r²SCAN", "starting_structure": "a calculated one from the Open Quantum Materials Database"}, "values": {"sites": {"Ir": {"isomer_shift_mm_per_s": 2.47, "quadrupole_splitting_mm_per_s": -5.12, "Vzz_1e21_V_per_m2": -30.3, "asymmetry": 0.77, "Vzz_axis": "at 88° to its shortest bond (to Y)"}}}, "ground_state": {"method": "r²SCAN", "program": "dft", "energy_above_hull_meV_per_atom": 62, "magnetic_order": "none"}, "notes_on_the_results": {"notes": ["The parameters are for atoms at rest. Velocities are for the γ ray of 73 keV. The splitting has the sign of eQVzz, for the ground level's tabulated quadrupole moment Q of +751 mb (Stone, IAEA, INDC(NDS)-0833, 2021).", "By Löwdin's projections in the DFT code, Ir's d orbitals hold 8.11 electrons, and dxy + dx²−y² − (dxz + dyz)/2 − dz² is +0.03, with z along the axis of Vzz. These counts move charge from anions to cations, so they compare only between sites with like neighbours, and to about 0.03 electron. A positive imbalance makes Vzz more positive, but uneven p orbitals, which aren't counted, often outweigh it.", "The isomer shift is against Ir metal, from the density at the nucleus by a straight line that is fitted to the measured shifts of 7 sites. So few sites make the known error itself unsure, and five of them are complex ions, which we calculated in salts of our own choice."]}, "run_times": {"this_property": ["r²SCAN single point with electric field gradients (11 atoms, 864 k-points): 4.6 min on 4 vCPUs (Intel Xeon).", "r²SCAN single point with electric field gradients on a coarser k-mesh as a check (11 atoms, 400 k-points): 1.9 min on 4 vCPUs (Intel Xeon).", "r²SCAN single point (11 atoms, 400 k-points): 25 s on 16 vCPUs (Intel Xeon).", "Together these used 32 vCPU-minutes."]}}